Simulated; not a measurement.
{"formula": "Ta2NiIr", "space_group": "P4/mmm", "property": "relaxed structure and formation energy", "method": {"name": "r²SCAN", "program": "dft", "known_error": "On alloys and other crystals with few anions or none in our tests, it missed measured formation enthalpies by 0.05 eV per atom and volumes by 1.5% on average. Its competing phases and elements may have used any of our builds. Put on one zero, their energies agreed within 0.13 meV per atom in nine of ten, but about one magnetic run in fifty ended in another state."}, "notes": ["A learned potential took the relaxation's first steps, and DFT finished it. No distortion of lower symmetry was looked for, except any that an order of spins or orbitals brings, so the crystal may be unstable against one.", "The values with spin–orbit coupling rest on a further run, with no atom moved. All the others leave it out.", "The hull is built from a list of measured and predicted phases of these elements, in the same method. Most of those were relaxed by a learned potential and then loosely by DFT, which in a few left the potential's cell as it was.", "In our tests the cohesive energies of 22 transition metals missed by 0.4 eV per atom on average, and a compound carries its elements' errors in proportion.", "The states at the Fermi level are averaged over about 0.1 eV.", "The formation energy is relative to bcc Ta, ferromagnetic fcc Ni and fcc Ir.", "Our list of phases has no other structure of this formula, so none was compared."], "values": {"formation_energy_eV_per_atom": -0.416, "energy_above_hull_meV_per_atom": 104, "cohesive_energy_eV_per_atom": 7.34, "band_gap_eV": 0.0, "states_at_fermi_level_per_eV_per_atom": 0.71, "unenhanced_sommerfeld_coefficient_mJ_per_K2_per_mol_of_atoms": 1.68, "density_g_per_cm3": 17.0, "volume_Å3_per_atom": 14.97, "magnetic_order": "none", "formation_energy_with_spin_orbit_eV_per_atom": -0.424, "band_gap_with_spin_orbit_eV": 0.0, "states_at_fermi_level_with_spin_orbit_per_eV_per_atom": 0.72, "dimensions_of_bonding": 3, "is_polar": false, "nearest_neighbours_Å": {"Ta–Ir": 2.76, "Ta–Ni": 2.76}, "neighbours": {"Ta": "4 Ni at 2.76 Å, 4 Ir at 2.76 Å and 4 Ta at 2.78 Å [cuboctahedron]", "Ni": "8 Ta at 2.76 Å and 4 Ir at 2.78 Å [cuboctahedron]", "Ir": "8 Ta at 2.76 Å and 4 Ni at 2.78 Å [cuboctahedron]"}, "shortest_distances_of_other_pairs_Å": {"Ni–Ni": 3.87, "Ir–Ir": 3.87}, "lowest_mixture_of_other_formulas": [{"formula": "Ta3Ir", "space_group": "Pm-3n", "share_of_atoms": 0.5, "formation_energy_eV_per_atom": -0.542, "structure_is_by_analogy": true}, {"formula": "TaNi2Ir", "space_group": "Cmcm", "share_of_atoms": 0.5, "formation_energy_eV_per_atom": -0.496, "structure_is_from": "OQMD"}], "energy_above_that_mixture_meV_per_atom": 104}, "structure": {"cell": {"a": 3.935, "c": 3.866}, "sites": [["Ta", "2e", 0, 0.5, 0.5], ["Ni", "1a", 0, 0, 0], ["Ir", "1c", 0.5, 0.5, 0]], "relaxed_in": "r²SCAN", "before_relaxation": {"source": "a calculated one from the Alexandria database", "space_group": "P4/mmm", "cell": {"a": 3.967, "c": 3.893}, "sites": [["Ta", "2e", 0, 0.5, 0.5], ["Ni", "1a", 0, 0, 0], ["Ir", "1c", 0.5, 0.5, 0]]}}, "notes_on_the_results": {"notes": ["No lower state came from starting with parallel or opposed spins."]}, "run_times": {"relaxation_and_ground_state": ["The learned potential PET-OMat, first guess at the structure, which DFT may not use (4 atoms): 7 s on 4 vCPUs (AMD EPYC).", "r²SCAN single point, 11 runs: from 7 s (4 atoms, 600 k-points, light settings) to 35 s (8 atoms, 320 k-points, spin-polarised, light settings) on 4 vCPUs (Intel Xeon), summing to 2.8 min.", "r²SCAN relaxation (4 atoms, 588 k-points, 4 steps): 14 s on 4 vCPUs (Intel Xeon).", "r²SCAN relaxation (4 atoms, 3,528 k-points, 5 steps): 15 s on 16 vCPUs (Intel Xeon).", "r²SCAN single point with band energies (4 atoms, 686 k-points, bands at 326 k-points): 18 s on 4 vCPUs (Intel Xeon).", "r²SCAN single point with density of states (4 atoms, 2,304 k-points): 29 s on 4 vCPUs (Intel Xeon).", "r²SCAN+SOC single point with density of states (4 atoms, 2,304 k-points): 19 s on 16 vCPUs (Intel Xeon).", "Together these used 25 vCPU-minutes."]}}